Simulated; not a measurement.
{"formula": "Pd5AuGe", "space_group": "P4/mmm", "property": "relaxed structure and formation energy", "method": {"name": "r²SCAN", "program": "dft", "known_error": "On alloys and other crystals with few anions or none in our tests, it missed measured formation enthalpies by 0.05 eV per atom and volumes by 1.5% on average. Its competing phases and elements may have used any of our builds. Put on one zero, their energies agreed within 0.13 meV per atom in nine of ten, but about one magnetic run in fifty ended in another state."}, "notes": ["A learned potential took the relaxation's first steps, and DFT finished it. No distortion of lower symmetry was looked for, except any that an order of spins or orbitals brings, so the crystal may be unstable against one.", "The values with spin–orbit coupling rest on a further run, with no atom moved. All the others leave it out.", "The hull is built from a list of measured and predicted phases of these elements, in the same method. Most of those were relaxed by a learned potential and then loosely by DFT, which in a few left the potential's cell as it was.", "In our tests the cohesive energies of 22 transition metals missed by 0.4 eV per atom on average, and a compound carries its elements' errors in proportion.", "The states at the Fermi level are averaged over about 0.1 eV.", "A label such as Pd1 counts that element's sites, in the structure's order.", "The formation energy is relative to fcc Pd (ferromagnetic in r²SCAN, unlike the real metal; the moments lower that metal by about 10 meV per Pd atom), fcc Au and diamond Ge.", "Our list of phases has no other structure of this formula, so none was compared."], "structure": {"cell": {"a": 3.985, "c": 6.999}, "sites": [["Pd", "1a", 0, 0, 0], ["Pd", "4i", 0, 0.5, 0.2897], ["Au", "1c", 0.5, 0.5, 0], ["Ge", "1b", 0, 0, 0.5]], "relaxed_in": "r²SCAN", "before_relaxation": {"source": "a calculated one from the Alexandria database", "space_group": "P4/mmm", "cell": {"a": 4.043, "c": 7.006}, "sites": [["Pd", "1a", 0, 0, 0], ["Pd", "4i", 0, 0.5, 0.2894], ["Au", "1c", 0.5, 0.5, 0], ["Ge", "1b", 0, 0, 0.5]]}}, "values": {"formation_energy_eV_per_atom": -0.281, "energy_above_hull_meV_per_atom": 9, "cohesive_energy_eV_per_atom": 4.25, "band_gap_eV": 0.0, "states_at_fermi_level_per_eV_per_atom": 0.36, "unenhanced_sommerfeld_coefficient_mJ_per_K2_per_mol_of_atoms": 0.85, "density_g_per_cm3": 11.97, "volume_Å3_per_atom": 15.88, "magnetic_order": "none", "formation_energy_with_spin_orbit_eV_per_atom": -0.282, "band_gap_with_spin_orbit_eV": 0.0, "states_at_fermi_level_with_spin_orbit_per_eV_per_atom": 0.37, "dimensions_of_bonding": 3, "is_polar": false, "nearest_neighbours_Å": {"Pd–Ge": 2.48, "Pd–Au": 2.82}, "neighbours": {"Pd1": "4 Au at 2.82 Å and 8 Pd at 2.84 Å [cuboctahedron]", "Pd2": "2 Ge at 2.48 Å (107° apart), 7 Pd (4 at 2.82, 2 at 2.84 and 1 at 2.94 Å) and 2 Au at 2.84 Å", "Au": "12 Pd (4 at 2.82 and 8 at 2.84 Å) [cuboctahedron]", "Ge": "8 Pd at 2.48 Å [cube]"}, "shortest_distances_of_other_pairs_Å": {"Au–Au": 3.99, "Ge–Ge": 3.99}, "lowest_mixture_of_other_formulas": [{"formula": "Pd5Ge", "space_group": "C2/m", "share_of_atoms": 0.429, "formation_energy_eV_per_atom": -0.31, "structure_is_from": "the Materials Project"}, {"formula": "PdAu", "space_group": "I4_1/amd", "share_of_atoms": 0.286, "formation_energy_eV_per_atom": -0.111, "structure_is_from": "our own calculations"}, {"formula": "Pd3Ge", "space_group": "Pnma", "share_of_atoms": 0.286, "formation_energy_eV_per_atom": -0.439, "structure_is_by_analogy": true}], "energy_above_that_mixture_meV_per_atom": 9}, "notes_on_the_results": {"notes": ["The relaxed crystal is itself among the listed phases, one from Alexandria.", "No lower state came from starting with parallel spins."]}, "run_times": {"relaxation_and_ground_state": ["The learned potential PET-MAD, first guess at the structure, which DFT may not use (7 atoms): 12 s on 4 vCPUs (Intel Xeon).", "r²SCAN single point, 5 runs (7 atoms): from 7 s (294 k-points, light settings) to 17 s (810 k-points) on 4 vCPUs (AMD EPYC), summing to 56 s.", "r²SCAN relaxation (7 atoms, 384 k-points, 4 steps): 15 s on 4 vCPUs (AMD EPYC).", "r²SCAN relaxation (7 atoms, 810 k-points, 4 steps): 10 s on 16 vCPUs (AMD EPYC).", "r²SCAN single point with band energies (7 atoms, 384 k-points, bands at 205 k-points): 18 s on 4 vCPUs (AMD EPYC).", "r²SCAN single point with density of states (7 atoms, 216 k-points, 1,728-point k-mesh for the density of states): 18 s on 4 vCPUs (AMD EPYC).", "r²SCAN+SOC single point with density of states (7 atoms, 216 k-points, 1,728-point k-mesh for the density of states): 18 s on 16 vCPUs (AMD EPYC).", "Together these used 15 vCPU-minutes."]}}